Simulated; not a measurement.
{"formula": "AgAlO2", "space_group": "P6_3/mmc", "property": "quasiparticle band gap", "method": {"name": "G₀W₀ from r²SCAN with the DFT code's correction for the incomplete basis, without phonons or spin–orbit coupling, but for the values that name the coupling", "program": "The DFT code, with the basis correction from", "known_error": "In our tests on 29 compounds of Ag, G₀W₀ from r²SCAN with the basis correction and the self-energy's diagonal alone missed 16 measured band gaps by 0.2 eV on average (by 7% in the median) and by 0.4 at worst, and was too wide in 4 and too narrow in 12. It lay from 0.27 eV below to 0.70 eV above the 13 measured optical gaps, which excitons can lower, and differed from them by 9% in the median. Spin–orbit coupling was included in those tests."}, "notes": ["For the gap with spin–orbit coupling, each band edge is moved as the coupling moves it in r²SCAN.", "Excitons absorb light below this gap: by some tens of meV in a covalent semiconductor, by up to several tenths of an eV in an oxide, and by 1 to 4 eV where molecular ions or separate groups, such as NO₂⁻ or VO₄³⁻, hold them.", "Coordinates of k are in the reciprocal axes of the conventional cell."], "caution": "Some of these results are doubtful; see the notes after them.", "values": {"band_gap_eV": 3.15, "gap_type": "indirect", "valence_top_at": "M", "conduction_bottom_at": "Γ", "least_direct_gap_eV": 4.41, "least_direct_gap_at": "near k = (0.43, 0, 0)", "numerical_error_eV": 0.25, "quasiparticle_weight_at_valence_top": 0.76, "quasiparticle_weight_at_conduction_bottom": 0.79, "gap_between_the_same_states_in_r²SCAN_eV": 1.91, "gap_between_the_same_states_with_bare_exchange_eV": 9.8, "band_gap_with_spin_orbit_eV": 3.14, "least_direct_gap_with_spin_orbit_eV": 4.36}, "measured": ["Measured on AgAlO2 (orthorhombic β, Pna21): band gap 2.95 eV.", "Measured on AlAgO2 (Pna21): band gap 2.83 eV."], "structure": {"cell": {"a": 2.88, "c": 12.26}, "sites": [["Ag", "2c", "1/3", "2/3", 0.25], ["Al", "2a", 0, 0, 0], ["O", "4f", "1/3", "2/3", 0.0779]], "relaxed_in": "r²SCAN", "starting_structure": "a measured one from the Crystallography Open Database"}, "ground_state": {"method": "r²SCAN", "program": "dft", "energy_above_hull_meV_per_atom": 0, "band_gap_eV": 1.9, "magnetic_order": "none"}, "notes_on_the_results": {"notes": ["In r²SCAN the valence-band top is at a point near k = (0.4, 0.14, 0), where G₀W₀'s band is too near its own top to tell which is higher.", "On 128 k-points, with the screening and the empty bands cut off at 100 eV, G₀W₀'s gap is an unconverged 2.88 eV between the final edge states. Extrapolating the mesh, from 72 and 128 points, changes that by −0.01 eV. The DFT code's own correction for the incomplete basis, taken from two further runs on that finer mesh, one without it and one with it and with the program's own choice of bands and screening cutoff, changes it by +0.28 eV. The numerical error is about ±0.25 eV, mostly from the basis. The basis's share of that error isn't measured for this crystal, but is taken as 40% of the correction, and at least 0.25 eV.", "The compact d levels of Ag converge very slowly with the basis in GW, so where they form a band edge, the gap rests on the DFT code's correction for that basis, and may be off by a few tenths of an eV.", "Spin–orbit coupling changes r²SCAN's gap by under 0.02 eV.", "As is usual, this G₀W₀ takes only the self-energy's diagonal, and linearises the quasiparticle equation. The weights Z are from the runs without the basis correction.", "The DFT code gives the quasiparticle levels and their correction for the basis, and our own scripts extrapolate them in k-points and interpolate them onto a denser mesh of k-points."]}, "run_times": {"this_property": ["G₀W₀@r²SCAN quasiparticle energies with their ground state, 2 runs (8 atoms, 234 bands, 100 eV screening cutoff): 8 s (72 k-points) and 13 s (128 k-points) on 4 vCPUs (AMD EPYC).", "r²SCAN single point with band energies, 2 runs (8 atoms, 128 k-points): 3 s (bands at 26 k-points) and 6 s (bands at 2 k-points) on 4 vCPUs (AMD EPYC).", "G₀W₀@r²SCAN quasiparticle energies without the basis correction, with their ground state (8 atoms, 128 k-points, 234 bands, 100 eV screening cutoff): 2.2 min on 4 vCPUs (Intel Xeon).", "G₀W₀@r²SCAN quasiparticle energies with the basis correction, with their ground state (8 atoms, 128 k-points, 166 bands, 100 eV screening cutoff): 2.2 min on 4 vCPUs (Intel Xeon).", "r²SCAN+SOC single point with band energies (8 atoms, 128 k-points, with a search for the band edges over many further k-points): 7 s on 16 vCPUs (AMD EPYC).", "Together these used 22 vCPU-minutes."]}}